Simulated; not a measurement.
{"formula": "Sc8Zr2In", "space_group": "C2/m", "property": "electric field gradients and quadrupole couplings", "method": {"name": "r²SCAN", "program": "dft", "known_error": "In our tests on 74 crystals, none a known magnet or with a U, 83 quadrupole couplings lay typically 10% from the measured ones, but small ones can be far off, and in four salts with nearly degenerate d orbitals Fe's Mössbauer splittings were mostly 1.6 to 3 times too large."}, "notes": ["The gradients are for atoms at rest. Vzz is the tensor's principal value of largest size. A coupling is the size of eQVzz/h, for the isotope's tabulated quadrupole moment Q (Stone, IAEA, INDC(NDS)-0833, 2021). A site's number counts its element's sites in the structure's order.", "Spin–orbit coupling is left out, which can move the gradients at and beside In. In our tests it moved some heavy elements' by next to nothing, and Bi's in Bi₂Se₃ by over half.", "The gradients are those of the magnetic state, whose order, uneven filling of the orbitals or slight distortion can give a site a gradient or an asymmetry that the structure's symmetry forbids. Where it makes a site's atoms differ, the largest is given. An NQR line leaves out the hyperfine field of that order, which would split it."], "caution": "Some of these results are doubtful; see the notes after them.", "values": {"sites": {"Sc1": {"Vzz_1e21_V_per_m2": -1.0, "asymmetry": 0.12, "isotope": "45Sc", "quadrupole_coupling_size_MHz": 5.32, "highest_NQR_line_MHz": 1.14}, "Sc2": {"Vzz_1e21_V_per_m2": -1.84, "asymmetry": 0.87, "isotope": "45Sc", "quadrupole_coupling_size_MHz": 9.8, "highest_NQR_line_MHz": 1.93}, "Sc3": {"Vzz_1e21_V_per_m2": 0.81, "asymmetry": 0.77, "isotope": "45Sc", "quadrupole_coupling_size_MHz": 4.29, "highest_NQR_line_MHz": 0.861}, "Sc4": {"Vzz_1e21_V_per_m2": -1.09, "asymmetry": 0.58, "isotope": "45Sc", "quadrupole_coupling_size_MHz": 5.79, "highest_NQR_line_MHz": 1.2}, "Zr": {"Vzz_1e21_V_per_m2": -1.39, "asymmetry": 0.46, "isotope": "91Zr", "quadrupole_coupling_size_MHz": 5.91, "highest_NQR_line_MHz": 1.71}, "In": {"Vzz_1e21_V_per_m2": 2.81, "asymmetry": 0.95, "Vzz_axis": "towards a neighbouring Sc", "isotope": "115In", "quadrupole_coupling_size_MHz": 52.4, "highest_NQR_line_MHz": 8.07}}}, "structure": {"cell": {"a": 16.596, "b": 4.541, "c": 7.266, "beta": 105.2}, "sites": [["Sc", "4i", 0.0946, 0, 0.4412], ["Sc", "4i", 0.1811, 0, 0.9039], ["Sc", "4i", 0.36, 0, 0.8197], ["Sc", "4i", 0.4565, 0, 0.276], ["Zr", "4i", 0.2805, 0, 0.3804], ["In", "2a", 0, 0, 0]], "relaxed_in": "r²SCAN", "starting_structure": "a calculated one from the Alexandria database"}, "ground_state": {"method": "r²SCAN", "program": "dft", "energy_above_hull_meV_per_atom": 59, "magnetic_order": "ferromagnetic", "kind_of_order_is_decided_in_this_method": false}, "notes_on_the_results": {"notes": ["By Löwdin's projections, In's p orbital along the axis of Vzz holds 1.02 electrons, and the two across it 1.05 each on average. These counts move charge from anions to cations, so they compare only between sites with like neighbours, and to about 0.03 electron. In our tests an imbalance of under 0.2 electron followed the gradient poorly.", "At Sc1, Sc2, Sc3, Sc4 and Zr, a coarser mesh of k-points may change the gradient by up to a quarter, or by 0.04 × 10²¹ V/m² where it is small.", "Where the asymmetry is near 1, Vzz's sign and axis say little.", "The remaining notes are on the crystal's structure and ground state.", "The magnetic order is undecided, since the lowest states are too close to rank with confidence. DFT often gives a metal weak moments that the real one lacks, so this one's may not be real."]}, "run_times": {"this_property": ["r²SCAN single point with electric field gradients, 2 runs (11 atoms, spin-polarised): 71 s (405 k-points) and 93 s (800 k-points) on 16 vCPUs (AMD EPYC).", "r²SCAN single point (11 atoms, 405 k-points, spin-polarised): 71 s on 16 vCPUs (AMD EPYC).", "Together these used 63 vCPU-minutes."]}}